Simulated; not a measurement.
{"formula": "Mn2Mo3O8", "space_group": "P6_3mc", "property": "relaxed structure and ground state", "method": {"name": "PBE", "program": "dft", "in_general": "The crystal is relaxed with density functional theory in a plane-wave PAW code, using PBE, a GGA functional, with spin. DFT starts from a learned potential's guess (PET-MAD or PET-OMat) where that lies near the starting structure, and from the starting structure too where the guess goes far. A few collinear magnetic orders are tried wherever a moment survives, and the relaxation keeps the starting symmetry unless such an order lowers it. All this is at 0 K, for perfectly ordered crystals, without zero-point energy, spin–orbit coupling, a Hubbard U or long-range dispersion forces."}, "structure": {"cell": {"a": 5.822, "c": 10.261}, "sites": [["Mn", "2b", "1/3", "2/3", 0], ["Mn", "2b", "1/3", "2/3", 0.4344], ["Mo", "6c", 0.1455, 0.8545, 0.7008], ["O", "2a", 0, 0, 0.063], ["O", "2b", "1/3", "2/3", 0.8031], ["O", "6c", 0.1644, 0.8356, 0.3167], ["O", "6c", 0.4884, 0.5116, 0.5889]], "relaxed_in": "PBE", "starting_structure": "a measured one from the Crystallography Open Database", "before_relaxation": {"space_group": "P6_3mc", "cell": {"a": 5.8, "c": 10.242}, "sites": [["Mn", "2b", "1/3", "2/3", 0], ["Mn", "2b", "1/3", "2/3", 0.4382], ["Mo", "6c", 0.1459, 0.8541, 0.702], ["O", "2a", 0, 0, 0.0642], ["O", "2b", "1/3", "2/3", 0.8036], ["O", "6c", 0.1646, 0.8354, 0.3166], ["O", "6c", 0.4874, 0.5126, 0.5918]]}}, "values": {"volume_Å3_per_atom": 11.58, "density_g_per_cm3": 5.8, "formation_energy_eV_per_atom": -1.788, "band_gap_eV": 0.69, "least_direct_gap_eV": 0.82, "magnetic_order": "ferrimagnetic", "net_spin_moment_μB_per_formula_unit": 0.0, "largest_atomic_spin_moment_μB": 3.94}, "measured": ["Measured at an unlisted temperature: a = 5.800 Å and c = 10.242 Å (Abe et al., Journal of Solid State Chemistry, 2009; COD 1563739). The relaxed volume is 0.9% larger. In the measured cell, the relaxed fractional coordinates put every atom within 0.03 Å of its measured place."], "notes_on_the_results": {"notes": ["Relaxed Mn₂Mo₃O₈: space group P6_3mc, 26 atoms in the primitive cell, 11.58 Å³ per atom, 5.80 g/cm³", "Neighbours: Mn1 has 4 O at 2.02 Å [MnO₄ tetrahedron, angles 101 to 117°]. Mn2 has 6 O (3 at 2.09 and 3 at 2.23 Å) [MnO₆ octahedron, angles 75 to 97°]. Mo has 6 O at 1.97 to 2.17 Å and 2 Mo at 2.54 Å [MoO₆ octahedron, angles 79 to 101°]. O1 has 3 Mo at 2.04 Å. O2 has 1 Mn at 2.02 Å and 3 Mo at 2.17 Å. O3 has 2 Mo at 1.97 Å and 1 Mn at 2.09 Å. O4 has 2 Mn at 2.02 and 2.23 Å and 2 Mo at 2.10 Å. The shortest Mn–Mo distance is 3.33 Å and Mn–Mn 3.43 Å.", "DFT ends in this structure both from the starting structure and from a learned potential's guess.", "Formation energy: −1.788 eV per atom, from α-Mn (space group I-43m, taken as ferrimagnetic, unlike the real metal), bcc Mo (space group Im-3m) and O₂ molecules.", "Magnetism: ferrimagnetic, with no net moment. Spins are opposed in all of the Mn1–Mn2 pairs at 3.43 Å and in all at 4.46 Å. The moments within atomic spheres, whose radii are about 0.4 of each atom's shortest bond and so grow with it, are Mn1 3.80, Mn2 −3.94, O2 0.03 μB.", "This is the lowest state found from 11 collinear starts. On the structure relaxed from parallel spins, rougher runs with fewer k-points give the states these energies in meV per Mn, by the share of pairs that are opposed: this order (all of Mn1–Mn2 at 3.44 Å, all at 4.43 Å and none of Mn1–Mn1 at 6.14 Å), −37; all of Mn1–Mn2 at 3.44 Å, none at 4.43 Å and all of Mn1–Mn1 at 6.14 Å, −34; 2/3 of Mn1–Mn2 at 3.44 Å, all at 4.43 Å and 1/3 of Mn1–Mn1 at 6.14 Å, −29; parallel, 0. With each relaxed and with the full k-points, this state lies 39 meV per Mn below parallel spins. The list leaves out further states, from −29 up.", "Band gap (PBE): 0.69 eV, from the top of the valence bands at M in the spin of the negative moments to the bottom of the conduction bands at M in the other. The least direct gap within one spin is 0.82 eV, at M."]}, "run_times": {"this_calculation": ["PBE single point, 14 runs (26 atoms, spin-polarised): from 17 s (75 k-points, light settings) to 68 s (192 k-points) on 4 vCPUs (AMD EPYC), summing to 7.3 min.", "PBE single point, 5 runs (spin-polarised): from 16 s (26 atoms, 196 k-points) to 72 s (52 atoms, 54 k-points, light settings) on 16 vCPUs, summing to 3.3 min.", "PBE relaxation, 5 runs (26 atoms, spin-polarised): from 9 s (75 k-points, 2 steps) to 2.0 min (144 k-points, 11 steps) on 16 vCPUs (AMD EPYC), summing to 3.1 min.", "PBE single point with band energies, 3 runs (26 atoms, 196 k-points, spin-polarised): from 21 s (bands at 17 k-points) to 82 s (bands at 61 k-points) on 16 vCPUs (AMD EPYC), summing to 2.1 min.", "Together these used 2.7 vCPU-hours."]}}